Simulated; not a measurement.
{"formula": "Sr2PbHfO6", "space_group": "P2_1/c", "property": "Bader charges", "method": {"name": "r²SCAN, with Bader's analysis of the density", "program": "our DFT code", "known_error": "In our tests on over 100 crystals, our DFT code's and VASP's mean charges of an element differed by 0.01 e in the median, and by about 0.3 e at most, in perchlorates, where our DFT code's match a calculation with all the electrons."}, "notes": ["A Bader charge is not an oxidation state: in a salt it's usually smaller, and in an alloy it also counts how the atoms share the space.", "Our own script averages the atoms' charges, and gives any maximum of the density on a bond between two like atoms of a non-metal or metalloid to those atoms.", "The values leave out spin–orbit coupling.", "The remaining notes are on the crystal's structure and ground state.", "The gap in r²SCAN is typically 20 to 30% too narrow, by our tests."], "values": {"mean_charges_e": {"Sr": 1.63, "Pb": 2.15, "Hf": 2.68, "O": -1.35}, "mean_basin_volumes_Å3": {"Sr": 16.4, "Pb": 13.3, "Hf": 9.8, "O": 14.2}}, "structure": {"cell": {"a": 5.815, "b": 5.889, "c": 10.097, "beta": 125.15}, "sites": [["Sr", "4e", 0.2581, 0.0376, 0.7495], ["Pb", "2a", 0, 0, 0], ["Hf", "2d", 0.5, 0, 0.5], ["O", "4e", 0.1743, 0.0238, 0.2557], ["O", "4e", 0.257, 0.7049, 0.0418], ["O", "4e", 0.3404, 0.2163, 0.0442]], "relaxed_in": "r²SCAN", "starting_structure": "a calculated one from the Alexandria database"}, "ground_state": {"method": "r²SCAN", "program": "our DFT code", "energy_above_hull_meV_per_atom": 6, "magnetic_order": "none"}, "run_times": {"this_property": ["Our DFT code, r²SCAN single point with Bader charges (20 atoms, 150 k-points): 17 s on 16 vCPUs (Intel Xeon)."]}}